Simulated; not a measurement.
{"property": "capture of carriers at a defect's level", "host": "β-Si₃N₄", "formula": "Si3N4", "space_group": "P6_3/m", "defect": "Si on a site of N next to Ti on a site of Si", "symbol": "Si_N–Ti_Si", "level": "(-2/-3)", "lies_on": "site 2 of N's 2 kinds (3 Si at a mean 1.74 Å in the crystal)", "method": "Every value is calculated by DFT, and not measured, in our plane-wave PAW DFT code. Each is under its method's name: the screened hybrid HSE06; DD-r²SCAN, which is r²SCAN with a share of 1/ε∞ = 0.248 of unscreened exact exchange; the middle-range hybrid HISS; or plain r²SCAN, whose gap is too narrow. The cell has 168 sites, on r²SCAN's lattice, with one mean-value k-point and smooth cutoffs centred on 480 eV (HSE06 and HISS) and 510 eV (DD-r²SCAN and r²SCAN). Each charge's start came from a search of many sites, shapes and spins in r²SCAN and HSE06, on an earlier build. HSE06 relaxed those starts. To find two states that a downhill path joins, one charge's structure is then given the other charge and relaxed. Each method relaxed both states at those spins, and followed each along the line through the minima, with closed shells kept unpolarised. Lower electronic states were searched for at both minima's structures, and not at the other points. The points take a looser SCF tolerance than the default, which moved a test's energy by under 0.2 meV. Where the carrier leaves its orbital on the defect, the difference of the two curves is extended as a straight line. Levels have Kumagai and Oba's correction (Phys. Rev. B 89, 195205), and count from that method's own band edges. The ions beyond the cell are added, as a second vibration that a point charge displaces, to the relaxation energies, Huang–Rhys factors, light, barriers and cross-sections. Cross-sections follow Alkauskas, Yan and Van de Walle (Phys. Rev. B 90, 075202), on each method's anharmonic curves. All take HSE06's electron–phonon coupling with the bands within 26 meV of the edge, uncorrected for the cell's charge, and a point charge's Sommerfeld factor at HSE06's harmonic mean mass. That analysis is by our own code. There is no spin–orbit coupling, dispersion term, vibrational entropy or narrowing of the gap by vibrations.", "lab_check": {"result": "This kind missed most of the marks that were set before it was compared with measurements. Only its levels passed. The figures are HSE06's, mostly for Si, Ge and GaN, and no gate oxide or silicon nitride was checked.", "levels": "Passed in HSE06 and DD-r²SCAN, and missed in the other two. 55 of 57 were found, and missed by 0.13 eV on average (10% of the gap), and by up to 0.67. DD-r²SCAN's missed by 0.13, HISS's by 0.18 and r²SCAN's by 0.28. Differences within a host missed by 0.14 eV, which is 90% of their mean size, though those over 0.2 eV had the right sign in 93% of pairs. The only three in oxides (Ga₂O₃ and ZnO) were all about 0.4 eV too shallow (34 to 71% of their depth). HSE06's gaps of GaN and AlN are 8% too narrow, and the other hybrids' 5 to 16% too wide. Oxides' gaps may be further off.", "relaxation_energies": "Missed. 20 were too large by 0.17 eV on average (53% of the measured mean), as an offset and not a factor, and the other hybrids' were larger still. In GaN about 0.07 eV of that comes from how the measured ones are defined. Changes within a host were good to 28%, and those over 0.1 eV had the right sign in 96% of pairs. Ten phonon energies were 37% too low, largely as they leave out the ions beyond the cell.", "light": "Missed. All 16 energies were too low, by 0.45 eV on average (17%; DD-r²SCAN's missed by 12% and HISS's by 11%) and by up to 1.3 in ZnO, though changes over 0.2 eV within a host all had the right sign. Ten widths in GaN were within 11% on average, but their order was unreliable.", "cross_sections": "Missed badly. 30 of 44 got a value. The 16 that release under three times their relaxation energy were off by a median factor of 10, and by up to 10⁵. The other 14 were off by a median factor of about 6,000, and by up to 10¹⁰ or more, nearly all too low, as were all 7 at attractive centres.", "barriers": "Missed. The cross-sections' own had a value for only 11, which missed by 0.02 eV on average, or as much as their size. Of the 16 classical barriers on the curves, 8 were under 0.1 eV, and the rest were 0.12 to 2.3 eV. So a high barrier or a small cross-section here doesn't show that the real capture is slow."}, "known_error": "A random sample, of 69 levels of 25 defects, was repeated in HSE06 in a cell about twice as large, at one k-point. In gaps over 2 eV the levels moved by 0.3% of the gap on average, the relaxation energies by 1.5% of their mean and the barriers by 5% of theirs. In narrower gaps those were 1.3%, 7% and 27%, the last mostly in a few cases. Cross-sections typically moved under twofold, but at worst by over 10⁵ (in Ge). By the later, fuller set of those repeats, about one in nine distances between the minima, and one in seven Huang–Rhys factors, moved by 10% or more. Searching 26 crossings in all coordinates changed their barriers by about 20% of their mean, and lowered 5 by over 0.1 eV. In a small cell, VASP's HSE06 repeated 172 sums of the two relaxation energies to 0.3% of their mean in the wider gaps, and to 0.5% in the narrower. In one more it ended in another electronic state, and was 55% higher. A barrier that rests on an extended curve is rough. Searching 61 defects again, with three times the random moves, found a lower state at 7 of their 183 stable charges (4%).", "definitions": "Q is the mass-weighted distance along the straight line from the higher charge's minimum (x = 0) to the lower's (x = 1). A charge's relaxation energy is its energy at the other's structure above its own minimum. Its phonon energy is from the cell's curvature along Q about that minimum, and its Huang–Rhys factor counts the phonons in its relaxation. A barrier on the curves is the least classical energy at which the two states meet, with the carrier at its band's edge. Tunnelling or a crossing off the line can make a real activation energy far lower, and a repulsive centre's field adds to it. Marcus's is (released − λ)²/4λ, for the mean relaxation energy λ, where the two are within twofold. A capture is inverted if it releases more than the final charge's relaxation energy. Light's energies are vertical ones, between the level and that band's edge. They're given where they lie in the gap and both charges keep the carrier on the defect, and don't show that it glows. A width is at half height, for a Gaussian. It takes one vibration along the line for all those in the cell, and so is narrower than they would give wherever soft and stiff ones both take part. A cross-section is for direct capture by many phonons alone, into one final structure, and is the coefficient over √(3kT/m), with the density-of-states mass. It leaves out capture through excited or hydrogen-like states, other vibrations, Auger capture and light, so a real one can be far larger. The carrier is taken to be in its band, though many oxides trap holes by themselves. A host's atom between the sites, with an empty site beside it, has sometimes just swung aside by about 1 Å, with its bonds whole. A small v is a vacancy.", "notes_with_values_in_HSE06_unless_they_name_another_method": ["Some of these results are doubtful; see the notes after them."], "band_gap_eV": {"HSE06": 5.77, "DD-r²SCAN": 6.95, "HISS": 6.62, "r²SCAN": 4.99}, "level_above_valence_band_eV": {"HSE06": 5.64, "DD-r²SCAN": 6.36, "HISS": 6.4, "r²SCAN": 4.91}, "distance_between_the_minima_u½Å": {"HSE06": 1.88, "DD-r²SCAN": 1.88, "HISS": 1.61, "r²SCAN": 2.12}, "longest_move_of_an_atom_Å": {"HSE06": 0.17, "DD-r²SCAN": 0.16, "HISS": 0.11, "r²SCAN": 0.2}, "part_of_each_relaxation_energy_from_ions_beyond_the_cell_eV": 0.21, "states": [{"charge": -2, "net_spin_μB": 1, "structure_in_HSE06": "One Ti lies 0.61 Å from a 4-fold site of Si, with 4 N at 1.93 to 2.47 Å and 1 Si at 2.36 Å. One Si lies between the sites, with 3 Si at 2.18 to 2.60 Å and 1 Ti at 2.36 Å. A 3-fold site of N is empty, 2.35 Å from the Ti and 1.10 Å from the Si. Those two atoms are 2.36 Å apart.", "relaxation_energy_eV": {"HSE06": 1.15, "DD-r²SCAN": 1.2, "HISS": 0.9, "r²SCAN": 1.23}, "phonon_energy_meV": {"HSE06": 50, "DD-r²SCAN": 52, "HISS": 47, "r²SCAN": 48}, "Huang_Rhys_factor": {"HSE06": 20.0, "DD-r²SCAN": 21.0, "HISS": 16.0, "r²SCAN": 23.0}}, {"charge": -3, "net_spin_μB": 0, "structure_in_HSE06": "One Ti lies 0.65 Å from a 4-fold site of Si, with 4 N at 1.92 to 2.50 Å and 1 Si at 2.37 Å. One Si lies between the sites, with 3 Si at 2.18 to 2.51 Å, 1 Ti at 2.37 Å and 2 N at 2.81 Å. A 3-fold site of N is empty, 2.37 Å from the Ti and 1.11 Å from the Si. Those two atoms are 2.37 Å apart.", "relaxation_energy_eV": {"HSE06": 0.69, "DD-r²SCAN": 0.75, "HISS": 0.71, "r²SCAN": 0.71}, "phonon_energy_meV": {"HSE06": 37, "DD-r²SCAN": 39, "HISS": 42, "r²SCAN": 37}, "Huang_Rhys_factor": {"HSE06": 15.0, "DD-r²SCAN": 16.0, "HISS": 14.0, "r²SCAN": 15.0}}], "electron_capture": {"reaction": "Si_N–Ti_Si(-2) + e⁻ → Si_N–Ti_Si(-3)", "centre": "repulsive", "energy_released_eV": {"HSE06": 0.13, "DD-r²SCAN": 0.59, "HISS": 0.22, "r²SCAN": 0.08}, "barrier_on_the_curves_eV": {"DD-r²SCAN": 0.01}, "Marcus's_barrier_eV": {"HSE06": 0.17, "DD-r²SCAN": 0.04, "HISS": 0.11, "r²SCAN": 0.2}, "absorbed_light_that_frees_the_carrier_eV": {"HSE06": 1.29, "DD-r²SCAN": 1.78, "HISS": 1.12, "r²SCAN": 1.31}, "doubts_on_the_cross_section": "A point charge overstates the repulsion of so heavy or weakly screened a carrier.", "direct_multiphonon_cross_section_at_300_K_cm²": {"HSE06": 9.1e-22, "DD-r²SCAN": 1.4e-19, "HISS": 4.5e-21, "r²SCAN": 2e-22}, "its_range_among_the_hybrids_in_decades": 2.2, "in_HSE06": {"coupling_eV_per_u½Å": 0.046, "coupling_taken_at": "Si_N–Ti_Si(-3)", "Sommerfeld_factor_at_300_K": 1.1e-05, "coefficient_at_300_K_cm³_per_s": 1.3e-14, "cross_section_cm²": {"150 K": 4.7e-24, "450 K": 1.3e-20}, "its_activation_energy_near_300_K_eV": 0.18}}, "hole_capture": {"reaction": "Si_N–Ti_Si(-3) + h⁺ → Si_N–Ti_Si(-2)", "centre": "attractive", "energy_released_eV": {"HSE06": 5.64, "DD-r²SCAN": 6.36, "HISS": 6.4, "r²SCAN": 4.91}, "barrier_rests_on_an_extended_curve_in": "HSE06, DD-r²SCAN and r²SCAN", "barrier_on_the_curves_eV": {"HSE06": "over 2.5", "DD-r²SCAN": "over 2.5", "HISS": "over 2.5", "r²SCAN": "over 2.5"}, "Marcus's_barrier_eV": {"HSE06": "over 2.5", "DD-r²SCAN": "over 2.5", "HISS": "over 2.5", "r²SCAN": "over 2.5"}, "emitted_light_eV": {"HSE06": 4.48, "DD-r²SCAN": 5.17, "HISS": 5.51, "r²SCAN": 3.68}, "its_width_at_0_K_eV": {"HSE06": 0.66, "DD-r²SCAN": 0.67, "HISS": 0.59, "r²SCAN": 0.66}, "doubts_on_the_cross_section": "In HSE06 the capture releases over three times its relaxation energy, where one vibration gives far too little, and other routes usually take over. An attractive centre often captures much faster through its hydrogen-like states.", "direct_multiphonon_cross_section_at_300_K_cm²": {"HSE06": "under 1e-24", "DD-r²SCAN": "under 1e-24", "HISS": "under 1e-24", "r²SCAN": "under 1e-24"}, "in_HSE06": {"coupling_eV_per_u½Å": 0.012, "coupling_taken_at": "Si_N–Ti_Si(-2)", "Sommerfeld_factor_at_300_K": 62.0}}, "agreement_between_methods": {"the_level_lies": {"in the gap's upper half": "HSE06, DD-r²SCAN, HISS and r²SCAN"}, "the_lower_barrier_on_the_curves_is": {"the electron's": "HSE06, DD-r²SCAN, HISS and r²SCAN"}, "the_electron's_capture_is": {"not inverted": "HSE06, DD-r²SCAN, HISS and r²SCAN"}, "the_hole's_capture_is": {"inverted": "HSE06, DD-r²SCAN, HISS and r²SCAN"}, "range_of_λ_among_the_hybrids_as_percent_of_its_mean": 19}, "atoms_in_HSE06": {"orbital_that_takes_the_carrier": "By Löwdin's projections at x = 0.5 and one k-point, which can make like atoms differ, it has 67% on Ti1 (mostly d), and 2% on the half of the atoms that is furthest from the defect.", "bonds_and_near_distances_that_change_most_Å_from_-2_to_-3": ["Si5–N6 1.743 → 1.837", "N7–Si6 1.743 → 1.835", "N3–Ti1 1.938 → 1.997", "Si7–N5 1.742 → 1.708", "N4–Ti1 2.468 → 2.501", "Si4–N8 1.832 → 1.862"], "columns": "atom | place at x = 0, in Å from the defect's middle | move to x = 1, in Å | moments at x = 0 and 1, in μB | Bader charges likewise", "nearest_atoms": ["Ti1 | -0.16 -1.51 0.00 | 0.09 -0.01 0.00 | 0.76 0.00 | 1.66 1.44", "Si1 | 0.63 0.70 0.00 | 0.01 0.04 0.00 | 0.02 0.00 | 0.24 0.20", "Si2 | -0.45 1.78 -1.55 | 0.00 0.01 -0.02 | 0.01 0.00 | 1.78 1.79", "Si3 | -0.45 1.78 1.55 | 0.00 0.01 0.02 | 0.01 0.00 | 1.78 1.79", "N1 | 0.62 -1.62 1.77 | -0.03 0.05 0.04 | 0.01 0.00 | -2.25 -2.29", "N2 | 0.61 -1.63 -1.77 | -0.03 0.04 -0.04 | 0.01 0.00 | -2.25 -2.29", "N3 | -2.09 -1.72 -0.01 | 0.03 0.00 0.00 | 0.03 0.00 | -2.25 -2.29", "N4 | -0.50 -3.96 -0.01 | 0.00 -0.03 0.00 | 0.01 0.00 | -2.39 -2.40", "Si4 | 1.58 3.13 0.00 | -0.01 -0.05 0.00 | 0.00 0.00 | 3.03 2.96", "Si5 | 2.18 -2.15 -1.51 | -0.09 0.00 0.14 | 0.02 0.00 | 3.18 3.06", "Si6 | 2.18 -2.15 1.52 | -0.09 -0.01 -0.14 | 0.02 0.00 | 3.18 3.06", "N5 | 2.93 -1.63 0.00 | 0.11 0.01 0.00 | 0.01 0.00 | -2.39 -2.43", "Si7 | 4.30 -0.56 0.00 | 0.07 0.01 0.00 | 0.00 0.00 | 3.18 3.18", "N6 | 3.02 -1.62 -2.94 | -0.03 -0.01 0.06 | 0.00 0.00 | -2.40 -2.38", "N7 | 3.02 -1.62 2.95 | -0.03 -0.01 -0.06 | 0.00 0.00 | -2.40 -2.38", "N8 | 1.89 4.93 0.00 | 0.00 -0.02 0.00 | 0.00 0.00 | -2.38 -2.37"]}, "curves_in_HSE06": {"columns": "x | Q in u½Å | the cell's energy in eV above its own minimum, of Si_N–Ti_Si(-2) | of Si_N–Ti_Si(-3). Brackets mark a point that the curve leaves out, as one charge's electrons are changing their state there or before it, and a dash one that wasn't obtained.", "points": ["-1.49 | -2.80 | 2.603 | (3.799)", "-1.11 | -2.08 | 1.405 | (2.531)", "-0.73 | -1.38 | 0.608 | 1.608", "-0.37 | -0.70 | 0.151 | 0.946", "0.00 | 0.00 | 0.000 | 0.486", "0.25 | 0.47 | 0.065 | 0.274", "0.50 | 0.94 | 0.251 | 0.125", "0.75 | 1.41 | 0.548 | 0.033", "1.00 | 1.88 | 0.948 | 0.000", "1.52 | 2.86 | 2.137 | 0.184", "1.92 | 3.60 | 3.407 | 0.648", "2.28 | 4.29 | (4.810) | 1.439", "2.64 | 4.97 | – | 2.637"]}, "host_crystal": {"primitive_cell_Å": ["0.0000 0.0000 -2.9061", "3.8027 -6.5865 0.0000", "-7.6055 0.0000 0.0000"], "supercell_matrix": [[0, 2, 1], [0, 1, -1], [-4, -1, 0]], "nearest_image_Å": 13.2, "means_over_directions_in_r²SCAN": {"optical_permittivity": 4.02, "static_permittivity": 7.75, "mean_longitudinal_optical_phonon_meV": 130}, "masses_of_one_band_and_valley_in_HSE06": {"electron": {"density_of_states": 0.71, "harmonic_mean": 0.47}, "hole": {"density_of_states": 1.0, "harmonic_mean": 0.96}}}, "notes_on_the_results": {"notes_with_values_in_HSE06_unless_they_name_another_method": ["This Si_N–Ti_Si(-3) lies 0.13 eV above the lowest that was found at that charge, and so is metastable. The level between the two charges' lowest states is at 5.51 eV from the valence band's edge.", "At its own structure Si_N–Ti_Si(-3) has a lower electronic state than the one whose values are given: by 0.08 eV in DD-r²SCAN (net spin 0 μB) and 0.08 eV in HISS (net spin 0 μB).", "At the other charge's structure Si_N–Ti_Si(-3) has a lower electronic state than the one whose values are given: by 0.17 eV in HSE06 (net spin 2 μB), 0.35 eV in DD-r²SCAN (net spin 2 μB), 0.36 eV in HISS (net spin 2 μB) and 0.10 eV in r²SCAN (net spin 2 μB).", "In the search for starts this pair at -2 and -3 lay above its separated parts at every Fermi level, so there it isn't bound, and would last only while they can't move."]}, "run_times": ["HSE06 relaxation and search for lower electronic states in our DFT code, 4 runs (168 atoms): 24 to 45 s each on one H100.", "HSE06 in our DFT code: both charges' relaxations, the points of both curves, and the searches for lower electronic states (168 atoms): 212 s on one H100.", "HSE06 relaxation of the perfect supercell, and band edges in the primitive cell, in our DFT code (168 atoms): 27 s on one H200.", "HSE06 electron–phonon couplings with the band edges in our DFT code (168 atoms): 110 s on one H100.", "DD-r²SCAN in our DFT code: both charges' relaxations, the points of both curves, and the searches for lower electronic states (168 atoms): 324 s on one H100.", "DD-r²SCAN relaxation of the perfect supercell, and band edges in the primitive cell, in our DFT code (168 atoms): 17 s on one H200.", "HISS in our DFT code: both charges' relaxations, the points of both curves, and the searches for lower electronic states (168 atoms): 379 s on one H100.", "HISS relaxation of the perfect supercell, and band edges in the primitive cell, in our DFT code (168 atoms): 37 s on one H200.", "r²SCAN in our DFT code: both charges' relaxations, the points of both curves, and the searches for lower electronic states (168 atoms): 870 s on 32 vCPUs (AMD EPYC 9755).", "r²SCAN relaxation of the perfect supercell, and band edges in the primitive cell, in our DFT code (168 atoms): 12 s on 32 vCPUs (AMD EPYC)."]}